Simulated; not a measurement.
{"formula": "Na2S", "space_group": "Fm-3m", "property": "the volume at which its energy is least, and the bulk modulus", "method": {"name": "AFQMC on the volume, starting from the crystal as relaxed in r²SCAN", "program": "Our DFT code; VASP 6.6.1", "by_quantity": ["bulk modulus: AFQMC, under hydrostatic pressure; in a supercell of 12 atoms, carried to the infinite crystal by the RPA", "volume: AFQMC; in a supercell of 12 atoms, carried to the infinite crystal by the RPA"], "in_general": "Auxiliary-field quantum Monte Carlo (AFQMC), without a constraint, in a supercell of up to 168 electrons, carried to the infinite crystal by Hartree–Fock and the random-phase approximation (RPA). It takes three volumes, without vibrations. For twelve simple crystals its volumes lay 0.9% above the measurements in Goldzak et al. (2022) on average, and r²SCAN's 1.2%. Its bulk moduli missed by 2% (at most 8%), and r²SCAN's by 3%. Our DFT code does the random walk, with harder atomic datasets than a ground state's, at their own cutoff. VASP gives Hartree–Fock and the RPA. Our own scripts choose the supercells, extrapolate in the basis and the k-mesh, and add the parts.", "caveats": ["Our DFT code calculated the energy by auxiliary-field quantum Monte Carlo (AFQMC) at 20.81, 23.00 and 25.42 Å³ per atom, in a supercell of 12 atoms at one k-point, with a basis made from PBEsol's orbitals. VASP carried it to the infinite crystal by the random-phase approximation (RPA) on Hartree–Fock orbitals.", "The errors are judged from the walk's noise, and from our tests on other crystals against measurements and in larger supercells."]}, "notes": ["Our DFT code calculated the energy by auxiliary-field quantum Monte Carlo (AFQMC) at 20.81, 23.00 and 25.42 Å³ per atom, in a supercell of 12 atoms at one k-point, with a basis made from PBEsol's orbitals. VASP carried it to the infinite crystal by the random-phase approximation (RPA) on Hartree–Fock orbitals.", "The errors are judged from the walk's noise, and from our tests on other crystals against measurements and in larger supercells. The curve's shape is r²SCAN's: the volume takes only its slope from AFQMC, and the bulk modulus its curvature too."], "structure": {"cell": {"a": 6.511}, "sites": [["Na", "8c", 0.25, 0.25, 0.25], ["S", "4a", 0, 0, 0]], "relaxed_in": "r²SCAN", "starting_structure": "a measured one from the Crystallography Open Database"}, "values": {"volume_by_AFQMC_in_Å³_per_atom": 23.17, "correction_by_AFQMC_to_the_volume_in_%": 0.7, "bulk_modulus_by_AFQMC_in_GPa": 30}, "notes_on_the_results": {"notes": ["Volume by AFQMC: 23.17 ± 0.29 Å³ per atom, with the atoms at rest, which is 0.7% larger than r²SCAN's 23.00. That makes a = 6.527 ± 0.027 Å. The difference is no more than the error, so it doesn't settle which volume is the larger.", "Bulk modulus by AFQMC: 30 ± 3 GPa, at that volume. On the same path r²SCAN gives 31 GPa, at its own volume.", "From the smallest volume to the largest, AFQMC's energy changes by −10 meV per atom, and r²SCAN's by −4. Of AFQMC's, Hartree–Fock gives −58, the RPA's correlation 54 and the walk −6.", "Found in the same way, and set against r²SCAN's, the volume with Hartree–Fock alone is over 5% larger, and with the RPA on Hartree–Fock orbitals it is about the same."], "on_the_method": {"uncertainty_of_the_calculation": {"bulk modulus": "3.0 GPa", "volume": "0.29 Å³ per atom"}}}, "run_times": {"this_calculation": ["Our DFT code, PBEsol ground state (3 atoms, 4×4×4 k-mesh): 1 s on 4 vCPUs (Intel Xeon).", "Our DFT code, r²SCAN relaxation in a fixed cell, 3 runs (3 atoms, 8×8×8 k-mesh, 1 step): 2 to 3 s each on 4 vCPUs, summing to 7 s.", "Our DFT code, free-projection AFQMC energy with its PBEsol orbitals, 3 runs (12 atoms, 1 k-point, 80 correlated electrons, 260 orbitals): from 10 min (statistical error of 0.7 meV per atom) to 12 min (statistical error of 0.5 meV per atom) on 32 vCPUs (AMD EPYC), summing to 32 min."]}}